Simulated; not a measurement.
{"formula": "Au5Sn2Sb2", "space_group": "C2/m", "property": "orbital make-up of the electronic states", "method": {"name": "r²SCAN+rVV10, with Löwdin's projections of the states", "program": "our DFT code", "known_error": "In our tests on 61 crystals, our DFT code and VASP agreed within 0.05 eV on a centre and 1 point on a share nine times in ten, but another choice of orbitals often changes a share by 10 to 60% of itself, and typically moves a centre by 0.1 eV, or by 0.3 for an early metal's d and 0.7 for a metal's p."}, "notes": ["Our DFT code projects the states on free atoms' orbitals, made orthogonal by Löwdin's method, and our own script averages over energy, so counts and shares are approximate.", "A shell's centre is the mean energy of the middle 80% of its filled states, over all its element's atoms, and its marks are the means around their 10% and 90% points. Its count includes its share of the bonds, so a formally empty shell has one too.", "Energies are from the Fermi level, and states are counted down to −12 eV, or −17 for Sn 5s, Sn 5p, Sb 5s and Sb 5p. A shell may have gaps between its marks, so its centre is a mean and needn't be a level. Weight in a distant band can pull a mark far out, and the centre too.", "Densities of states are of both spins, and are converged to about 5%, except beside narrow peaks and in dips. Those at the Fermi level are averaged over about 0.1 eV, so beside a steep edge they take in its tail.", "The rest of the states lies in shells that aren't named, such as most elements' outer s, or in no orbital, as between the atoms. Most metals' empty p shells aren't projected on, so their neighbours' counts and shares take in part of that weight.", "These states are calculated without spin–orbit coupling, which would split Au 5d, Sb 5p and Sn 5p."], "values": {"filled_shells": {"Au 5d": {"electrons_per_atom": 9.6, "centre_eV": -5.02, "lower_mark_eV": -6.4, "upper_mark_eV": -3.3}, "Sn 5s": {"electrons_per_atom": 1.7, "centre_eV": -7.14, "lower_mark_eV": -9.9, "upper_mark_eV": -1.7}, "Sn 5p": {"electrons_per_atom": 2.6, "centre_eV": -3.8, "lower_mark_eV": -7.5, "upper_mark_eV": -0.6}, "Sb 5s": {"electrons_per_atom": 1.8, "centre_eV": -9.53, "lower_mark_eV": -11.5, "upper_mark_eV": -2.7}, "Sb 5p": {"electrons_per_atom": 3.4, "centre_eV": -3.82, "lower_mark_eV": -7.0, "upper_mark_eV": -0.7}}, "states_at_the_fermi_level_per_eV_per_atom": 0.35, "mean_states_per_eV_per_atom_in_ranges_from_the_fermi_level": {"−1.5 to 0 eV": 0.36, "−0.3 to 0 eV": 0.34, "0 to 0.3 eV": 0.39, "0 to 1.5 eV": 0.4}, "shares_at_the_fermi_level_percent": {"Sn 5p": 30, "Sb 5p": 29, "Au 5d": 16, "Sn 5s": 5, "Sb 5s": 3, "the rest": 16}, "states_at_the_fermi_level_per_eV_per_atom_of_its_element": {"Au 5d": 0.1, "Sn 5s": 0.079, "Sn 5p": 0.48, "Sb 5s": 0.051, "Sb 5p": 0.47}}, "structure": {"cell": {"a": 14.663, "b": 4.444, "c": 8.874, "beta": 132.75}, "sites": [["Au", "2a", 0, 0, 0], ["Au", "4i", 0.1354, 0, 0.5381], ["Au", "4i", 0.364, 0, 0.9653], ["Sn", "4i", 0.3715, 0, 0.6537], ["Sb", "4i", 0.1161, 0, 0.8282]], "relaxed_in": "r²SCAN+rVV10", "starting_structure": "a calculated one from the Alexandria database"}, "ground_state": {"method": "r²SCAN+rVV10", "program": "our DFT code", "energy_above_hull_meV_per_atom": 116, "magnetic_order": "none"}, "notes_on_the_results": {"notes": ["Within 1.5 eV of the Fermi level the density of states, per eV and atom and averaged over about 0.1 eV, is highest (0.46) at the upper end of that range. Within 1.5 eV of the Fermi level it is lowest (0.33) at −0.80 eV."]}, "run_times": {"this_property": ["Our DFT code, r²SCAN+rVV10 single point with density of states (9 atoms, 9×9×9 k-mesh, 17×17×17 k-mesh for the density of states): 97 s on 16 vCPUs (AMD EPYC)."]}}